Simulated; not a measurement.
{"formula": "C2H6N4S2", "space_group": "C2/c", "property": "electric field gradients and quadrupole couplings", "method": {"name": "r²SCAN+rVV10", "program": "dft", "known_error": "In our tests on 74 crystals, 83 quadrupole couplings of various elements lay typically 10% from the measured ones, and within 25% four times in five, though small ones can be far off."}, "notes": ["The gradients are for atoms at rest. Vzz is the tensor's principal value of largest size. A coupling is the size of eQVzz/h, for the isotope's tabulated quadrupole moment Q (Stone, IAEA, INDC(NDS)-0833, 2021). A site's number counts its element's sites in the structure's order.", "Our tests had no ²H, and no ¹⁴N in a molecule. Where water or a CH₃, NH₃ or NH₄ group turns, a measured coupling is an average, and can be far smaller.", "The remaining notes are on the crystal's structure and ground state.", "In a crystal of molecules, the gap in r²SCAN+rVV10 was typically 35 to 45% narrower than by G₀W₀ in our tests."], "caution": "The crystal's structure or ground state is in some doubt; see the notes after the results.", "structure": {"cell": {"a": 20.8, "b": 4.442, "c": 13.78, "beta": 108.79}, "sites": [["C", "8f", 0.1084, 0.1554, 0.0005], ["C", "8f", 0.1429, 0.205, 0.2423], ["H", "8f", 0.0439, 0.2993, 0.1615], ["H", "8f", 0.0571, 0.1239, 0.5696], ["H", "8f", 0.0793, 0.4943, 0.7731], ["H", "8f", 0.1708, 0.4453, 0.9603], ["H", "8f", 0.2032, 0.3073, 0.0847], ["H", "8f", 0.1937, 0.1192, 0.689], ["N", "8f", 0.0861, 0.3647, 0.2189], ["N", "8f", 0.1029, -0.0255, 0.077], ["N", "8f", 0.1489, -0.005, 0.1745], ["N", "8f", 0.1643, 0.3169, 0.0178], ["S", "8f", 0.0444, 0.1606, 0.887], ["S", "8f", 0.2083, 0.2515, 0.3526]], "relaxed_in": "r²SCAN+rVV10", "starting_structure": "a measured one from the Crystallography Open Database"}, "values": {"sites": {"C1": {"Vzz_1e21_V_per_m2": 2.98, "asymmetry": 0.51}, "C2": {"Vzz_1e21_V_per_m2": 3.02, "asymmetry": 0.49}, "H1": {"Vzz_1e21_V_per_m2": 3.43, "asymmetry": 0.17, "isotope": "2H", "quadrupole_coupling_size_MHz": 0.237, "highest_NQR_line_MHz": 0.188}, "H2": {"Vzz_1e21_V_per_m2": 3.08, "asymmetry": 0.24, "isotope": "2H", "quadrupole_coupling_size_MHz": 0.213, "highest_NQR_line_MHz": 0.172}, "H3": {"Vzz_1e21_V_per_m2": 3.2, "asymmetry": 0.18, "isotope": "2H", "quadrupole_coupling_size_MHz": 0.221, "highest_NQR_line_MHz": 0.176}, "H4": {"Vzz_1e21_V_per_m2": 3.12, "asymmetry": 0.19, "isotope": "2H", "quadrupole_coupling_size_MHz": 0.216, "highest_NQR_line_MHz": 0.172}, "H5": {"Vzz_1e21_V_per_m2": 3.49, "asymmetry": 0.16, "isotope": "2H", "quadrupole_coupling_size_MHz": 0.241, "highest_NQR_line_MHz": 0.191}, "H6": {"Vzz_1e21_V_per_m2": 3.07, "asymmetry": 0.23, "isotope": "2H", "quadrupole_coupling_size_MHz": 0.212, "highest_NQR_line_MHz": 0.172}, "N1": {"Vzz_1e21_V_per_m2": -6.99, "asymmetry": 0.37, "Vzz_axis": "at 83° to the line to its nearest atom, an H", "isotope": "14N", "quadrupole_coupling_size_MHz": 3.45, "highest_NQR_line_MHz": 2.91}, "N2": {"Vzz_1e21_V_per_m2": -11.9, "asymmetry": 0.64, "Vzz_axis": "at 81° to the line to its nearest atom, an H", "isotope": "14N", "quadrupole_coupling_size_MHz": 5.9, "highest_NQR_line_MHz": 5.37}, "N3": {"Vzz_1e21_V_per_m2": -11.8, "asymmetry": 0.64, "Vzz_axis": "at 84° to the line to its nearest atom, an H", "isotope": "14N", "quadrupole_coupling_size_MHz": 5.81, "highest_NQR_line_MHz": 5.29}, "N4": {"Vzz_1e21_V_per_m2": -6.72, "asymmetry": 0.39, "Vzz_axis": "at 89° to the line to its nearest atom, an H", "isotope": "14N", "quadrupole_coupling_size_MHz": 3.32, "highest_NQR_line_MHz": 2.82}, "S1": {"Vzz_1e21_V_per_m2": 21.7, "asymmetry": 0.36, "isotope": "33S", "quadrupole_coupling_size_MHz": 36.4, "highest_NQR_line_MHz": 18.6}, "S2": {"Vzz_1e21_V_per_m2": 21.6, "asymmetry": 0.4, "isotope": "33S", "quadrupole_coupling_size_MHz": 36.2, "highest_NQR_line_MHz": 18.6}}}, "ground_state": {"method": "r²SCAN+rVV10", "program": "dft", "energy_above_hull_meV_per_atom": 111, "magnetic_order": "none"}, "notes_on_the_results": {"notes": ["By Löwdin's projections, N1's p orbital along the axis of Vzz holds 1.62 electrons, and the two across it 1.29 each on average; N2's p orbital along the axis of Vzz holds 1.68 electrons, and the two across it 1.15 each on average; N3's p orbital along the axis of Vzz holds 1.67 electrons, and the two across it 1.16 each on average. These counts move charge from anions to cations, so they compare only between sites with like neighbours, and to about 0.03 electron. In our tests such counts followed large changes of a gradient, but not always those of about 10%.", "The remaining notes are on the crystal's structure and ground state.", "Its volume ends 6% smaller than in the measured structure from which it began. The calculation leaves out thermal and zero-point expansion.", "Learned potentials relaxed some other structures of this formula and put them higher, and DFT didn't calculate them, so one may still be lower."]}, "run_times": {"this_property": ["r²SCAN+rVV10 single point with electric field gradients (56 atoms, 60 k-points): 12 s on 16 vCPUs (AMD EPYC).", "r²SCAN+rVV10 single point (56 atoms, 60 k-points): 19 s on 16 vCPUs (AMD EPYC).", "Together these used 8.3 vCPU-minutes."]}}